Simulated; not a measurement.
{"formula": "CaNi2Si2", "space_group": "I4/mmm", "property": "orbital make-up of the electronic states", "method": {"name": "r²SCAN, with Löwdin's projections of the states", "program": "our DFT code", "known_error": "In our tests on 61 crystals, our DFT code and VASP agreed within 0.05 eV on a centre and 1 point on a share nine times in ten, but another choice of orbitals often changes a share by 10 to 60% of itself, and typically moves a centre by 0.1 eV, or by 0.3 for an early metal's d and 0.7 for a metal's p."}, "notes": ["Our DFT code projects the states on free atoms' orbitals, made orthogonal by Löwdin's method, and our own script averages over energy, so counts and shares are approximate.", "A shell's centre is the mean energy of the middle 80% of its filled states, over all its element's atoms, and its marks are the means around their 10% and 90% points. Its count includes its share of the bonds, so a formally empty shell has one too.", "Energies are from the Fermi level, and states are counted down to −12 eV, or −17 for Si 3p. A shell may have gaps between its marks, so its centre is a mean and needn't be a level. Weight in a distant band can pull a mark far out, and the centre too.", "Densities of states are of both spins, and are converged to about 5%, except beside narrow peaks and in dips. Those at the Fermi level are averaged over about 0.1 eV, so beside a steep edge they take in its tail.", "The rest of the states lies in shells that aren't named, such as most elements' outer s, or in no orbital, as between the atoms. Most metals' empty p shells aren't projected on, so their neighbours' counts and shares take in part of that weight.", "The empty d shell of Ca is projected on for the shares, and not for the counts.", "The d shell of Ca is wide enough to take in part of the neighbours' states, so its weight at the Fermi level can be too high."], "values": {"filled_shells": {"Ni 3d": {"electrons_per_atom": 8.9, "centre_eV": -2.37, "lower_mark_eV": -3.8, "upper_mark_eV": -1.0}, "Si 3p": {"electrons_per_atom": 3.3, "centre_eV": -3.43, "lower_mark_eV": -6.1, "upper_mark_eV": -0.7}}, "states_at_the_fermi_level_per_eV_per_atom": 0.54, "mean_states_per_eV_per_atom_in_ranges_from_the_fermi_level": {"−1.5 to 0 eV": 0.58, "−0.3 to 0 eV": 0.61, "0 to 0.3 eV": 0.51, "0 to 1.5 eV": 0.39}, "shares_at_the_fermi_level_percent": {"Ni 3d": 47, "Si 3p": 29, "Ca 3d": 13, "the rest": 11}, "states_at_the_fermi_level_per_eV_per_atom_of_its_element": {"Ca 3d": 0.35, "Ni 3d": 0.63, "Si 3p": 0.39}}, "structure": {"cell": {"a": 3.961, "c": 9.65}, "sites": [["Ca", "2a", 0, 0, 0], ["Ni", "4d", 0, 0.5, 0.25], ["Si", "4e", 0, 0, 0.369]], "relaxed_in": "r²SCAN", "starting_structure": "a calculated one from the Materials Project"}, "ground_state": {"method": "r²SCAN", "program": "our DFT code", "energy_above_hull_meV_per_atom": 0, "magnetic_order": "none"}, "notes_on_the_results": {"notes": ["Within 1.5 eV of the Fermi level the density of states, per eV and atom and averaged over about 0.1 eV, is highest (0.79) at −0.45 eV. It stays above half of that from −1.33 to +0.68 eV. Within 1.5 eV of the Fermi level it is lowest (0.26) at the upper end of that range."]}, "run_times": {"this_property": ["Our DFT code, r²SCAN single point with density of states, 2 runs (5 atoms, 10×10×10 k-mesh, 18×18×18 k-mesh for the density of states): 21 to 29 s each on 4 vCPUs.", "Of these, the runs added for the analysis of the shells used 84 vCPU-seconds.", "Of these, the runs added for the analysis of the Fermi level used 1.9 vCPU-minutes."]}}